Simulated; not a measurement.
{"formula": "RuOClF", "space_group": "Imm2", "property": "altermagnetism and spin splitting", "method": {"name": "r²SCAN+rVV10", "program": "dft", "known_error": "Its classing of a given order agreed with a second analysis for all 137 antiferromagnets in our tests, so it is as sure as the calculated order and structure."}, "notes": ["The remaining notes are on the crystal's structure and ground state.", "Without a U, the gap in r²SCAN+rVV10 of a compound with moments on an open d shell can be several times too narrow.", "r²SCAN+rVV10 can choose the wrong magnetic order, or give one to a crystal that really has none."], "caution": "The crystal's structure or ground state is in some doubt; see the notes after the results.", "structure": {"cell": {"a": 3.34, "b": 3.649, "c": 9.752}, "sites": [["Ru", "2a", 0, 0, 0], ["O", "2b", 0, 0.5, 0.0063], ["Cl", "2b", 0, 0.5, 0.3372], ["F", "2b", 0, 0.5, 0.6317]], "relaxed_in": "r²SCAN+rVV10", "starting_structure": "a calculated one from the Open Quantum Materials Database"}, "values": {"is_altermagnet": false, "largest_spin_moment_within_a_sphere_μB": 0.57}, "ground_state": {"method": "r²SCAN+rVV10", "program": "dft", "energy_above_hull_meV_per_atom": 42, "magnetic_order": "antiferromagnetic"}, "notes_on_the_results": {"notes": ["In the calculated order, spins are opposed in all of the Ru–Ru pairs at 3.34 Å and in all at 3.65 Å. The real crystal's pattern can be another.", "It isn't an altermagnet, since a translation takes one spin's atoms to the other's, which makes the two spins' bands the same at every k-point. None of the orders that were searched is one.", "The remaining notes are on the crystal's structure and ground state.", "The ground state leaves out spin–orbit coupling, which is strong on Ru, and can change or remove the moments, and with them the order and any gap."]}}